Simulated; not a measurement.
{"formula": "Ca3Be2(HPO4)2(PO4)2·4H2O", "space_group": "P-1", "property": "electronic permittivity and Born charges", "method": {"name": "HSE06 perturbation theory, with the ions held, on the structure from r²SCAN", "program": "dft", "known_error": "In our tests of HSE06 on 19 crystals without moments, the electronic permittivity was typically 2% from the measured one, and at worst 35% too low, but no tested crystal was molecular or hydrogen-bonded."}, "notes": ["The indices and the reflectance, at normal incidence, hold well below the gap and above the vibrations, and the polarisability is by Clausius and Mossotti's relation. A single permittivity is a mean over directions, and the single index and the reflectance follow from the mean electronic permittivity. The principal indices are listed lowest first, and the birefringence is their spread.", "Tensors have x along a and y in the plane of a and b, and a Born tensor is that of the atom at its site's listed position, with a row for each direction of the field. An element's sites are numbered in the structure's order.", "The structure's stability wasn't tested in HSE06.", "The remaining notes are on the crystal's structure and ground state.", "The gap in r²SCAN is typically 20 to 30% too narrow, by our tests."], "structure": {"cell": {"a": 7.04, "b": 7.312, "c": 7.671, "alpha": 101.74, "beta": 94.8, "gamma": 96.66}, "sites": [["Ca", "1a", 0, 0, 0], ["Ca", "2i", 0.0237, 0.2901, 0.6087], ["Be", "2i", 0.4843, 0.7344, 0.4192], ["H", "2i", 0.1705, 0.6505, 0.0308], ["H", "2i", 0.2815, 0.8171, 0.1697], ["H", "2i", 0.2723, 0.3595, 0.9534], ["H", "2i", 0.3718, 0.4814, 0.8324], ["H", "2i", 0.5028, 0.8453, 0.8818], ["P", "2i", 0.2691, 0.3565, 0.3016], ["P", "2i", 0.3164, 0.956, 0.6989], ["O", "2i", 0.0715, 0.4148, 0.332], ["O", "2i", 0.1158, 0.0123, 0.7137], ["O", "2i", 0.1497, 0.7578, 0.1244], ["O", "2i", 0.248, 0.4466, 0.8747], ["O", "2i", 0.2676, 0.2164, 0.1215], ["O", "2i", 0.3063, 0.8056, 0.5247], ["O", "2i", 0.3185, 0.2563, 0.4569], ["O", "2i", 0.365, 0.8634, 0.8627], ["O", "2i", 0.4228, 0.5241, 0.302], ["O", "2i", 0.4739, 0.122, 0.7143]], "relaxed_in": "r²SCAN", "starting_structure": "a measured one from the Crystallography Open Database"}, "values": {"electronic_permittivity": 2.46, "refractive_index": 1.57, "principal_refractive_indices": [1.559, 1.561, 1.587], "birefringence": 0.028, "reflectance_below_the_gap": 0.049, "electronic_polarisability_Å3_per_formula_unit": 29.8, "electronic_permittivity_tensor": [[2.51, 0, -0.02], [0, 2.43, 0], [-0.02, 0, 2.44]], "born_charges_e": [{"site": "Ca1", "mean": 2.44, "tensor": [[2.5, 0.23, -0.14], [0.29, 2.3, 0.05], [0.08, 0.12, 2.52]]}, {"site": "Ca2", "mean": 2.39, "tensor": [[2.51, -0.2, -0.03], [0, 2.33, -0.07], [0.02, -0.04, 2.33]]}, {"site": "Be", "mean": 1.97, "tensor": [[1.89, 0.17, 0.03], [-0.21, 2.18, -0.03], [-0.02, 0.04, 1.83]]}, {"site": "H1", "mean": 0.6, "tensor": [[0.41, -0.17, -0.15], [-0.15, 0.69, 0.26], [-0.14, 0.24, 0.71]]}, {"site": "H2", "mean": 0.61, "tensor": [[0.81, 0.19, 0.3], [0.18, 0.46, 0.05], [0.27, 0.03, 0.56]]}, {"site": "H3", "mean": 0.6, "tensor": [[0.24, 0.01, -0.02], [0.02, 0.7, -0.3], [-0.01, -0.42, 0.84]]}, {"site": "H4", "mean": 0.58, "tensor": [[0.79, 0.18, -0.33], [0.18, 0.44, -0.08], [-0.32, -0.06, 0.52]]}, {"site": "H5", "mean": 0.73, "tensor": [[1.28, -0.27, 0.08], [-0.46, 0.47, 0], [0.09, 0.04, 0.43]]}, {"site": "P1", "mean": 3.34, "tensor": [[3.33, 0.08, -0.1], [0.05, 3.31, 0.09], [-0.16, 0.14, 3.36]]}, {"site": "P2", "mean": 3.34, "tensor": [[3.46, -0.05, 0.09], [0.05, 3.34, 0.1], [-0.09, 0.05, 3.23]]}, {"site": "O1", "mean": -1.64, "tensor": [[-2.12, 0.36, 0.34], [0.33, -1.54, -0.05], [0.26, -0.05, -1.27]]}, {"site": "O2", "mean": -1.63, "tensor": [[-2.12, 0.25, 0.14], [0.21, -1.4, 0.03], [0.19, 0.02, -1.37]]}, {"site": "O3", "mean": -1.14, "tensor": [[-1.08, 0.05, -0.01], [0.02, -1.14, -0.01], [-0.05, 0, -1.2]]}, {"site": "O4", "mean": -1.15, "tensor": [[-0.97, -0.09, 0.11], [-0.04, -1.11, -0.01], [0.14, 0.08, -1.36]]}, {"site": "O5", "mean": -1.76, "tensor": [[-1.59, 0.03, 0.05], [0.08, -1.56, -0.4], [0, -0.42, -2.13]]}, {"site": "O6", "mean": -1.65, "tensor": [[-1.66, 0.11, 0.19], [0.15, -1.39, -0.58], [0.23, -0.58, -1.89]]}, {"site": "O7", "mean": -1.67, "tensor": [[-1.66, 0.2, -0.3], [0.26, -1.49, 0.59], [-0.27, 0.54, -1.87]]}, {"site": "O8", "mean": -1.37, "tensor": [[-1.47, 0.34, -0.3], [0.42, -1.21, 0.43], [-0.2, 0.38, -1.43]]}, {"site": "O9", "mean": -1.7, "tensor": [[-1.65, -0.67, 0.05], [-0.62, -2.18, -0.25], [0.07, -0.27, -1.28]]}, {"site": "O10", "mean": -1.66, "tensor": [[-1.66, -0.61, -0.08], [-0.6, -2.06, 0.19], [-0.04, 0.22, -1.27]]}]}, "measured": ["Measured: refractive index 1.562 (parafransoletite, at 589 nm, least principal value).", "Measured: refractive index 1.564 (parafransoletite, at 589 nm, middle principal value)."], "ground_state": {"method": "r²SCAN", "program": "dft", "energy_above_hull_meV_per_atom": 0, "magnetic_order": "none"}, "run_times": {"this_property": ["HSE06 single point (39 atoms, 8 k-points): 31 s on 16 vCPUs (Intel Xeon).", "HSE06 DFPT permittivity and Born charges with their ground state (39 atoms, 8 k-points, further k-points of its own for the field's response): 67 s on 16 vCPUs (AMD EPYC).", "Together these used 26 vCPU-minutes."]}}